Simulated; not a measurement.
{"material": "Ti₄P₃ on Ge(110)", "family": "metallic compounds on silicon and germanium", "design": {"semiconductor": "Ge", "face": "(110)", "contact": "Ti4P3"}, "name": "Ti₄P₃ on Ge(110)", "semiconductor": "Ge", "semiconductor_face": "(110)", "contact": "Ti4P3", "contact_structure": "relaxed from COD 1539452", "contact_space_group": "I-43d", "spin": "none, so any magnetic order is left out", "terminating_element": null, "segregated_element": null, "method": "Periodic cells of alternating semiconductor and contact, each with two interfaces and its own orientation of the contact, which takes the strain. The learned potential PET-MAD chose each cell's endings and arrangement. Our DFT code then relaxed all but the semiconductor's middle in r²SCAN (PAW, 480 eV). A barrier joins r²SCAN's Fermi level to the bulk's HSE06 band edges through the electrostatic potential in that middle, with spin–orbit coupling in the valence edge. It and the interface energy are means of the cell's two interfaces. The interface energy is against the bulk semiconductor and the strained contact, whose strain energy is the learned potential's, at the chemical potentials given, which are in the middle of any range that is left free, and against the pure element for any added atoms. That with no reservoir has each cell at the potentials that favour it least, of those that the two crystals allow. A relaxation has settled once its forces are under 0.12 eV/Å and the next step promises under 0.03 eV, or once they are under 0.35 eV/Å and two steps have gained under 0.03 eV.", "check_against_measurements": {"summary": "This method failed its comparison with measurements on such contacts. Against published barriers of 12 compound contacts on Si and Ge, half of them sputtered nitrides and most with one reading, it was 0.30 eV off (root mean square). The difference between two contacts was 0.36 eV off, which is worse than the 0.26 eV of predicting none, and had the right sign in only 7 of 18 pairs that differ by 0.2 eV or more. Three of the nitrides, including the worst miss, had an amorphous layer at the interface, which the calculation lacks, but it fails without them too. SiGe and interface energies are unchecked. So these values are this method's, and aren't known to be a real contact's.", "properties": {}}, "known_limit": "In the comparison with measurements, six of the seven contacts on Ge whose electron barriers were calculated under 0.35 eV measure 0.49 to 0.60 eV. So a low calculated electron barrier on Ge, or a high one for holes, is probably not a real contact's.", "notes": ["with one cell, the barrier is that of the arrangement found, and another search could give a different one", "every interface is clean and at 0 K; the search lets the outer 3 to 4 Å of each crystal mix, which for a reactive metal can take up most or all of the contact, as that may be only 11 Å thick", "the search is short and can miss the lowest arrangement, and the barriers have no image lowering or band bending", "the k-mesh is shifted to leave out the zone's centre, so states at a band's very edge aren't sampled; a negative barrier means that the Fermi level lies in the band, and its size is rough", "VASP supplied the band edges' small steps from the k-mesh to the true extrema, and the spin–orbit shift"], "electron_barrier_eV": 0.53, "hole_barrier_eV": 0.13, "hse06_band_gap_eV": 0.65, "interface_energy_J_per_m2": 1.18, "interface_energy_with_no_reservoir_J_per_m2": 1.66, "values_are": "means over the cells", "cells_without_a_result": 0, "barrier_standard_error_eV": 0.14, "barrier_standard_error_is": "from the 0.14 eV by which such a contact's cells usually scatter", "chemical_potentials_against_the_elements_eV": {"Ge": 0.0, "Ti": -1.1, "P": -1.47}, "cells": [{"contact_face": "(110)", "contact_strains_percent": [-6.2, -6.2], "area_angstrom2": 68.3, "formula": "Ge80P28Ti41", "electron_barrier_eV": 0.53, "hole_barrier_eV": 0.13, "interface_energy_J_per_m2": 1.18, "k_mesh": [4, 4, 1], "largest_force_eV_per_angstrom": 0.087, "relaxation_settled": true, "thickest_mixed_layer_angstrom": 0.9, "contact_atoms": 69, "contact_atoms_over_3.6_angstrom_from_the_semiconductors": 46, "structure_from_the_learned_potential": {"lattice_angstrom": [[4.013, 5.676, 0.0], [-8.027, 5.676, 0.0], [-2.912, 3.387, 40.874]], "species": ["Ti", "P", "Ti", "P", "P", "P", "P", "Ti", "P", "Ti", "Ti", "Ti", "Ti", "P", "Ti", "Ti", "P", "Ti", "Ge", "Ge", "Ge", "Ge", "Ti", "Ge", "Ge", "Ge", "Ge", "Ge", "Ge", "Ge", "Ge", "Ge", "Ge", "Ge", "Ge", "Ge", "Ge", "Ge", "Ge", "Ge", "Ge", "Ge", "Ge", "Ge", "Ge", "Ge", "Ge", "Ge", "Ge", "Ge", "Ge", "Ge", "Ge", "Ge", "Ge", "Ge", "Ge", "Ge", "Ge", "Ge", "Ge", "Ge", "Ge", "Ge", "Ge", "Ge", "Ge", "Ge", "Ge", "Ge", "Ge", "Ge", "Ge", "Ge", "Ge", "Ge", "Ge", "Ge", "Ge", "Ge", "Ge", "Ge", "Ge", "Ge", "Ge", "Ge", "Ge", "Ge", "Ge", "Ge", "Ge", "Ge", "Ge", "Ge", "Ge", "Ge", "Ge", "Ge", "Ge", "Ti", "P", "Ti", "Ti", "P", "Ti", "Ti", "Ti", "Ti", "P", "Ti", "P", "P", "P", "P", "P", "Ti", "Ti", "Ti", "Ti", "Ti", "Ti", "Ti", "Ti", "P", "P", "P", "P", "P", "P", "Ti", "Ti", "Ti", "Ti", "Ti", "Ti", "Ti", "Ti", "P", "P", "P", "P", "P", "P", "Ti", "Ti", "Ti", "Ti", "Ti", "Ti"], "cartesian_positions_angstrom": [[-2.52, 6.048, -15.87], [-5.27, 9.393, -16.008], [3.6, 5.879, -15.857], [-3.218, 3.787, -15.824], [-0.206, 2.656, -15.248], [-2.377, 8.545, -15.077], [-0.268, 5.987, -14.758], [1.572, 7.405, -14.642], [-6.261, 5.882, -14.569], [-4.52, 7.584, -14.398], [1.482, 4.195, -14.073], [-4.552, 4.191, -13.923], [-1.548, 4.189, -13.906], [2.804, 5.903, -13.289], [-1.383, 7.346, -13.098], [0.549, 1.755, -13.09], [-3.254, 5.968, -13.156], [-3.434, 10.041, -12.952], [-2.965, 2.578, -12.24], [-5.258, 8.497, -12.084], [0.098, 4.208, -11.884], [-1.242, 9.465, -11.4], [-2.351, 4.899, -11.232], [-3.957, 11.227, -10.482], [2.047, 7.113, -10.195], [-1.879, 7.24, -10.189], [-6.161, 7.268, -10.115], [-4.323, 5.676, -9.924], [0.09, 5.64, -9.886], [-3.987, 10.045, -8.171], [-2.004, 2.798, -8.084], [-2.045, 8.499, -8.043], [-5.982, 8.565, -8.028], [-4.033, 4.227, -7.968], [0.003, 4.207, -7.94], [-2.007, 7.095, -6.02], [-6.02, 7.095, -6.02], [2.007, 7.095, -6.02], [-4.013, 5.676, -6.02], [-8.027, 5.676, -6.02], [0.0, 5.676, -6.02], [-4.013, 4.257, -4.013], [-4.013, 9.932, -4.013], [0.0, 4.257, -4.013], [-2.007, 8.514, -4.013], [-6.02, 8.514, -4.013], [-2.007, 2.838, -4.013], [-2.007, 7.095, -2.007], [-6.02, 7.095, -2.007], [2.007, 7.095, -2.007], [-4.013, 5.676, -2.007], [-8.027, 5.676, -2.007], [0.0, 5.676, -2.007], [-4.013, 4.257, 0.0], [-4.013, 9.932, 0.0], [0.0, 4.257, 0.0], [-2.007, 8.514, 0.0], [-6.02, 8.514, 0.0], [-2.007, 2.838, 0.0], [-2.007, 7.095, 2.007], [-6.02, 7.095, 2.007], [2.007, 7.095, 2.007], [-4.013, 5.676, 2.007], [-8.027, 5.676, 2.007], [0.0, 5.676, 2.007], [-4.013, 4.257, 4.013], [-4.013, 9.932, 4.013], [0.0, 4.257, 4.013], [-2.007, 8.514, 4.013], [-6.02, 8.514, 4.013], [-2.007, 2.838, 4.013], [-2.007, 7.095, 6.02], [-6.02, 7.095, 6.02], [2.007, 7.095, 6.02], [-4.013, 5.676, 6.02], [-8.027, 5.676, 6.02], [0.0, 5.676, 6.02], [1.999, 2.852, 7.983], [-4.007, 9.922, 8.029], [-0.02, 4.264, 8.029], [-2.017, 2.83, 8.047], [-4.006, 4.274, 8.057], [-1.996, 8.503, 8.075], [-6.01, 7.004, 9.896], [-0.036, 5.722, 10.011], [3.97, 5.662, 10.04], [1.984, 7.122, 10.096], [-3.95, 5.651, 10.118], [-2.0, 7.188, 10.18], [1.954, 2.865, 11.762], [-0.104, 4.276, 11.985], [-4.042, 9.954, 12.126], [-3.946, 4.246, 12.208], [-1.962, 2.646, 12.279], [-1.992, 8.434, 12.428], [-6.254, 6.964, 13.611], [-0.763, 0.656, 13.777], [-3.503, 6.033, 13.87], [-0.184, 5.699, 14.101], [1.899, 4.015, 14.185], [-3.573, 9.349, 14.713], [-5.547, 4.884, 15.024], [-1.772, 7.561, 15.048], [-0.83, 3.565, 15.184], [1.491, 7.284, 15.614], [-4.656, 7.507, 15.771], [0.567, 1.8, 15.882], [-2.424, 5.034, 16.073], [-4.223, 3.372, 16.347], [-4.351, 10.681, 16.597], [1.715, 3.731, 16.598], [-0.299, 6.06, 17.057], [-6.14, 5.931, 17.136], [-2.996, 7.04, 17.418], [-1.188, 1.398, 17.626], [-0.48, 3.656, 17.827], [-2.315, 9.223, 17.863], [-3.351, 2.411, 18.407], [-5.333, 8.066, 18.424], [1.589, 5.272, 18.587], [-4.256, 5.252, 18.502], [-7.402, 6.479, 19.182], [-1.433, 6.476, 19.215], [-4.129, 9.915, 19.334], [-2.156, 4.237, 19.451], [-1.188, 8.847, 19.982], [0.802, 3.187, 19.911], [0.734, 6.492, 20.475], [-5.203, 6.445, 20.42], [-3.408, 7.934, 20.778], [-1.4, 2.214, 20.686], [2.477, 4.713, 21.225], [-3.56, 4.702, 21.334], [-6.534, 4.718, 21.457], [-0.531, 4.693, 21.412], [-6.382, 7.902, 22.033], [-0.387, 7.886, 22.149], [-0.207, 0.776, 22.222], [-2.245, 6.433, 22.251], [-4.263, 8.949, 22.808], [-2.2, 3.199, 22.798], [0.926, 4.278, 23.287], [-5.122, 4.314, 23.407], [-4.372, 6.511, 23.569], [1.702, 6.462, 23.536], [-1.338, 5.242, 24.139], [-7.408, 5.369, 24.193], [-0.322, 2.485, 24.24], [-2.39, 8.161, 24.178]]}, "structure_relaxed_in_r2scan": {"lattice_angstrom": [[4.013, 5.676, 0.0], [-8.027, 5.676, 0.0], [-2.905, 3.322, 41.025]], "species": ["Ti", "P", "Ti", "P", "P", "P", "P", "Ti", "P", "Ti", "Ti", "Ti", "Ti", "P", "Ti", "Ti", "P", "Ti", "Ge", "Ge", "Ge", "Ge", "Ti", "Ge", "Ge", "Ge", "Ge", "Ge", "Ge", "Ge", "Ge", "Ge", "Ge", "Ge", "Ge", "Ge", "Ge", "Ge", "Ge", "Ge", "Ge", "Ge", "Ge", "Ge", "Ge", "Ge", "Ge", "Ge", "Ge", "Ge", "Ge", "Ge", "Ge", "Ge", "Ge", "Ge", "Ge", "Ge", "Ge", "Ge", "Ge", "Ge", "Ge", "Ge", "Ge", "Ge", "Ge", "Ge", "Ge", "Ge", "Ge", "Ge", "Ge", "Ge", "Ge", "Ge", "Ge", "Ge", "Ge", "Ge", "Ge", "Ge", "Ge", "Ge", "Ge", "Ge", "Ge", "Ge", "Ge", "Ge", "Ge", "Ge", "Ge", "Ge", "Ge", "Ge", "Ge", "Ge", "Ge", "Ti", "P", "Ti", "Ti", "P", "Ti", "Ti", "Ti", "Ti", "P", "Ti", "P", "P", "P", "P", "P", "Ti", "Ti", "Ti", "Ti", "Ti", "Ti", "Ti", "Ti", "P", "P", "P", "P", "P", "P", "Ti", "Ti", "Ti", "Ti", "Ti", "Ti", "Ti", "Ti", "P", "P", "P", "P", "P", "P", "Ti", "Ti", "Ti", "Ti", "Ti", "Ti"], "cartesian_positions_angstrom": [[-2.496, 6.106, -15.953], [-5.232, 9.46, -16.014], [3.604, 5.966, -15.906], [-3.183, 3.839, -15.796], [-0.192, 2.752, -15.305], [-2.315, 8.584, -15.12], [-0.255, 6.064, -14.826], [1.591, 7.472, -14.597], [-6.244, 5.954, -14.624], [-4.506, 7.645, -14.381], [1.5, 4.327, -14.119], [-4.55, 4.308, -13.931], [-1.513, 4.278, -13.887], [2.821, 5.971, -13.202], [-1.347, 7.409, -13.134], [0.582, 1.824, -13.211], [-3.237, 6.072, -13.116], [-3.41, 10.065, -12.943], [-2.919, 2.618, -12.216], [-5.314, 8.589, -12.026], [0.155, 4.182, -11.884], [-1.171, 9.553, -11.416], [-2.299, 4.96, -11.272], [-3.961, 11.225, -10.465], [2.024, 7.11, -10.149], [-1.836, 7.298, -10.249], [-6.141, 7.225, -10.09], [-4.258, 5.691, -9.871], [0.08, 5.637, -9.88], [-4.001, 10.043, -8.157], [-2.018, 2.796, -8.059], [-2.056, 8.494, -8.056], [-5.983, 8.56, -8.02], [-4.044, 4.213, -7.944], [-0.007, 4.202, -7.939], [-2.007, 7.095, -6.02], [-6.02, 7.095, -6.02], [2.007, 7.095, -6.02], [-4.013, 5.676, -6.02], [-8.027, 5.676, -6.02], [0.0, 5.676, -6.02], [-4.013, 4.257, -4.013], [-4.013, 9.932, -4.013], [0.0, 4.257, -4.013], [-2.007, 8.514, -4.013], [-6.02, 8.514, -4.013], [-2.007, 2.838, -4.013], [-2.007, 7.095, -2.007], [-6.02, 7.095, -2.007], [2.007, 7.095, -2.007], [-4.013, 5.676, -2.007], [-8.027, 5.676, -2.007], [0.0, 5.676, -2.007], [-4.013, 4.257, 0.0], [-4.013, 9.932, 0.0], [0.0, 4.257, 0.0], [-2.007, 8.514, 0.0], [-6.02, 8.514, 0.0], [-2.007, 2.838, 0.0], [-2.007, 7.095, 2.007], [-6.02, 7.095, 2.007], [2.007, 7.095, 2.007], [-4.013, 5.676, 2.007], [-8.027, 5.676, 2.007], [0.0, 5.676, 2.007], [-4.013, 4.257, 4.013], [-4.013, 9.932, 4.013], [0.0, 4.257, 4.013], [-2.007, 8.514, 4.013], [-6.02, 8.514, 4.013], [-2.007, 2.838, 4.013], [-2.007, 7.095, 6.02], [-6.02, 7.095, 6.02], [2.007, 7.095, 6.02], [-4.013, 5.676, 6.02], [-8.027, 5.676, 6.02], [0.0, 5.676, 6.02], [1.978, 2.864, 7.967], [-4.032, 9.934, 8.018], [-0.042, 4.259, 8.016], [-2.036, 2.81, 8.077], [-4.015, 4.269, 8.03], [-2.015, 8.526, 8.048], [-6.042, 7.019, 9.868], [-0.049, 5.701, 9.991], [3.927, 5.702, 10.004], [1.939, 7.147, 10.177], [-3.977, 5.692, 10.043], [-2.006, 7.178, 10.107], [1.894, 2.922, 11.703], [-0.212, 4.247, 11.962], [-4.025, 9.908, 11.998], [-4.022, 4.305, 12.087], [-2.13, 2.678, 12.415], [-1.988, 8.398, 12.325], [-6.126, 7.008, 13.565], [-0.56, 0.386, 13.883], [-3.532, 6.04, 13.801], [-0.135, 5.758, 13.989], [1.879, 3.976, 14.177], [-3.572, 9.303, 14.631], [-5.618, 4.928, 15.002], [-1.762, 7.569, 14.95], [-0.727, 3.609, 15.083], [1.581, 7.436, 15.311], [-4.625, 7.516, 15.742], [0.587, 1.801, 15.813], [-2.378, 5.047, 15.966], [-4.195, 3.403, 16.23], [-4.303, 10.634, 16.532], [1.78, 3.688, 16.623], [-0.221, 6.062, 17.016], [-6.118, 5.925, 17.126], [-2.968, 7.017, 17.356], [-1.212, 1.356, 17.473], [-0.488, 3.64, 17.778], [-2.266, 9.188, 17.822], [-3.3, 2.376, 18.284], [-5.29, 8.039, 18.444], [1.659, 5.226, 18.628], [-4.179, 5.197, 18.442], [-7.431, 6.468, 19.118], [-1.386, 6.428, 19.106], [-4.051, 9.88, 19.373], [-2.129, 4.191, 19.48], [-1.149, 8.812, 19.973], [0.796, 3.191, 19.898], [0.739, 6.497, 20.442], [-5.199, 6.37, 20.369], [-3.384, 7.867, 20.827], [-1.382, 2.189, 20.782], [2.482, 4.703, 21.202], [-3.568, 4.701, 21.323], [-6.546, 4.688, 21.545], [-0.537, 4.699, 21.474], [-6.37, 7.86, 21.974], [-0.363, 7.852, 22.164], [-0.203, 0.758, 22.343], [-2.232, 6.399, 22.374], [-4.246, 8.92, 22.846], [-2.164, 3.186, 22.883], [0.97, 4.243, 23.303], [-5.063, 4.272, 23.413], [-4.375, 6.493, 23.694], [1.742, 6.428, 23.701], [-1.26, 5.226, 24.247], [-7.32, 5.345, 24.271], [-0.252, 2.465, 24.389], [-2.36, 8.142, 24.276]]}}], "notes_on_the_results": {"notes": ["the search could add or remove atoms at the chemical potentials given, as if from a reservoir, and the interface energy includes what that gained; had the two crystals been their only source, with pure elements left over, the same cells would give 1.66 J/m², or less if those elements reacted in turn"]}, "run_times": ["structure search with the learned potential PET-MAD (149 atoms): 868 s on 16 vCPUs (AMD EPYC).", "r²SCAN relaxation in our DFT code (149 atoms): 313 s on 16 vCPUs (AMD EPYC).", "r²SCAN single point in our DFT code (149 atoms): 1,108 s on 16 vCPUs (AMD EPYC)."]}